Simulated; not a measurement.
{"title": "Selective deposition: H₂ [hydrogen] on what Ru(dmpd)₂ [bis(2,4-dimethylpentadienyl)ruthenium] leaves on amorphous Al₂O₃ with 7.2 OH per nm²", "notation": "A star marks what is bound to the surface. dmpd is 2,4-dimethylpentadienyl. Where an atom is called the face's, it may be the fragment's.", "series": [{"series": "Selective deposition: H₂ [hydrogen] on what Ru(dmpd)₂ [bis(2,4-dimethylpentadienyl)ruthenium] leaves on each surface", "what_changes": "the surface"}, {"series": "Selective deposition: H₂ [hydrogen] on what each precursor leaves on amorphous Al₂O₃ with 7.2 OH per nm²", "what_changes": "the precursor"}, {"series": "Selective deposition: each co-reactant on what Ru(dmpd)₂ [bis(2,4-dimethylpentadienyl)ruthenium] leaves on amorphous Al₂O₃ with 7.2 OH per nm²", "what_changes": "the co-reactant"}], "method": {"slab": "The slab was cut from a glass that the learned potential PET-MAD-S 1.6 quenched from the melt, and that r²SCAN+rVV10 relaxed to zero stress. Its lower part is held, and carries three split water molecules. That potential placed the water, and annealed the slab, and r²SCAN+rVV10 then chose among several forms. The cell holds 2 copies of that patch, and the counts and areas in its description are for one. It carries the product of the fastest first reaction that was found, O–H* + Ru(dmpd)₂ → O–Ru(dmpd)* + Hdmpd. For this record DFT relaxed all but the 104 held atoms of the slab's 240 (Al₇₂RuC₇H₃₈O₁₂₂), in a periodic cell of 14.95 by 14.84 Å at 92° (2.22 nm²) that is 32.5 Å high.", "dft": "Plane-wave PAW DFT, with a cutoff of 540 eV (around which the plane waves fade out), the Γ point alone, Gaussian smearing of 0.01 eV and a dipole correction. Each gas is one molecule in a box, at the same cutoff. Structures were converged on r²SCAN+rVV10's own forces, to 0.03 eV/Å unless a doubt says otherwise, by our optimiser, in which a learned potential only chooses the next point. Each energy is then a single point with a search for lower electronic states, magnetic ones included. The values in HSE06-D3(BJ), optB88-vdW, rev-vdW-DF2 and ωB97M-V are such single points on r²SCAN+rVV10's structures, and not those methods' own minima or saddles.", "search_for_poses": "The bound state is the lowest unreacted one that the searches for reactions met, so only places near the reacting sites were tried.", "search_for_reactions": "The sorts of reaction were chosen by rule, from the molecule's groups and the face's sites. Each was searched with the potential PET-MAD (PET-MAD-S 1.6, learned from r²SCAN without spin), with D3(BJ) added, from many docked starts at a few sites of each kind, by climbing from half-made bonds and by driving them. A second search with a learned potential proposed further paths. DFT followed the likeliest paths of the likeliest sorts, going by their tops and by how firmly their products are held. A product is its own path's, and a lower one may lie at another site. A saddle has a negative curvature in DFT, and was followed down on both sides. No barrier was searched for between the gas, the bound state and a path's own start, unless its outcome or doubts say so. A lower path, or another reaction altogether, may exist.", "warnings": "The optimiser's points go through the program's interface for dynamics, which can warn of a trajectory's energy whenever the search jumps to an unrelated structure. A real change of electronic state at a given structure shows against its single point, and is then listed as a doubt.", "states": "All of these are r²SCAN+rVV10's, unless a key names another method. An atom's number is its place in the cell, and a bonded neighbour is any atom within about 1.3 times the sum of the covalent radii, which at a saddle can be a mere contact. Energies count from the surface before the step, with any arriving gas far away. An imaginary wavenumber is from DFT's curvature along a direction that the optimiser's model gave, so its size is a lower limit. Atoms' moments are Hirshfeld's. A slab's gap and edges are those of the whole thin slab at its k-points, surface states and underside included, so they aren't the material's own. Where a molecule has no bound empty level, its LUMO is a state of its box. The dipole is the whole cell's, and is positive where its positive end is on top. Positions are those of the molecule and the atoms that hold it, with the vacuum along +z."}, "known_errors": ["This method's transition states missed our check against measurements: r²SCAN+rVV10 put 18 of 19, mostly of small molecules on silicon and metals, lower against the gas than experiments do, and was off by 0.38 eV on average (76% of their mean size, or 3.7 decades in a rate at 250 °C), and rev-vdW-DF2 by 0.30 eV (59%). A second check judged r²SCAN+rVV10's mean errors by pass marks that we fixed beforehand. Its measurements are mostly of small molecules, and its desorptions mostly of weakly bound ones, near 200 K. The 55 free-energy barriers to desorption from metals were 22% off, mostly too high, which passes, but is no better than guessing one value for all (rev-vdW-DF2 was 30% off, mostly too low, and misses). Without Au and Ag r²SCAN+rVV10's error is 32%, which would miss. The 31 on bare oxides and graphite were 18% off, which passes (rev-vdW-DF2 was 29% off, and misses). The 20 prefactors of desorption were 1.5 decades off, mostly too high, which only just passes, but is no better than guessing one value for all. The 16 free-energy barriers to a first reaction on metals were 26% off, mostly too low, which misses (rev-vdW-DF2 was 26% off, mostly too low, and misses). The 14 free-energy barriers to a layer's decomposition on metals were 51% off, mostly too high, which misses, and is no better than guessing one value for all (rev-vdW-DF2 was 50% off, and misses). The worst was four times too high, in a perfect layer that left its fragments no free site, and 3 more layers gave no value. The 10 chances that a precursor reacts at a collision were 4.2 decades off, too high in 8, which misses, and is no better than guessing one value for all (rev-vdW-DF2 was 4.0 decades off, too high in 8, and misses). About half of those references are our estimates from the dose that saturates a face, whereas the calculation is for its best site. The 12 chances that H₂ or CH₄ reacts at a collision with a metal were 1.6 decades off, too high in 12, which passes (rev-vdW-DF2 was 1.0 decades off, too high in 10, and passes). The 43 full layers' densities were 27% off, which misses. On metals the outcome was right for 42 of 43 molecules that react on heating, and 18 of 27 that leave whole, which misses. Another 5 of its slowest cases hadn't ended. No rate was checked for a precursor of Mo, Ru or Hf, on a native oxide, or for any precursor on a layer.", "In r²SCAN+rVV10, 39 bound states moved by 0.02 eV on average (1% of the binding), and by 0.2 eV at most. The tops of 34 fastest reactions moved by 0.11 eV (11% of the barrier): four were lower by 0.1 to 0.5 eV, and three were higher, the worst by 0.8 and 1.2 eV. Once a slower reaction's top fell by 0.5 eV, which made it the fastest. Both searches share their potentials and their rules for sites, so they can miss the same path.", "Outside the rates, energies are electronic ones, extrapolated to no smearing, with no zero-point, thermal or entropy terms and no spin–orbit coupling. They hold for this slab and coverage, and the slab's size wasn't varied for this case.", "The face is one ideal slab, without steps, defects or impurities other than any that its description names, and it carries one such molecule in each cell.", "These are calculated steps on ideal slabs, and no forecast of whether or where a film grows, even where the methods agree. A rule that we built on such steps called 22 of 50 published cases of selective deposition rightly (44%), where always saying “no selectivity” gets 25.", "The Al₂O₃ slab isn't in its lowest form. The values here count from the slab as it was prepared, unless they say otherwise."], "doubts": ["This is one patch of 1.1 nm² of one glass, whose sites differ from each other and from other patches'.", "The fragment is taken as given. By r²SCAN+rVV10 at 250 °C and 10 Pa it forms at 10^-3.9 s⁻¹ for each site. That first reaction has doubts of its own."], "binding": {"reference": "The binding counts from another form of the surface, 0.04 eV below the prepared one in r²SCAN+rVV10, which was met in this search, so that the surface's own rearrangement isn't taken for binding. “The surface alone” below is that form, whose levels and dipole can differ from the prepared one's.", "value": {"quantity": "adsorption energy, which is negative where it binds. With its sign turned it's the barrier to desorption, if none lies in the way of adsorption", "eV": {"r²SCAN+rVV10": -0.33, "HSE06-D3(BJ)": -0.33, "optB88-vdW": -0.22, "rev-vdW-DF2": -0.23, "ωB97M-V": -0.37}, "agreement": "The slab's 5 methods with dispersion agree on the sign, and span 0.15 eV, or 45% of r²SCAN+rVV10's value."}, "held_by": "2 bonds between its H and the face's Ru", "shortest_distances_Å": {"its H to the face's Ru": 1.7}, "its_most_stretched_bond": "H–H, by 17%", "states": {"the surface alone": {"bonded_neighbours_Å": {"Ru222": "O199 2.04, O210 2.14, C227 2.10, C229 2.10, C226 2.11, C223 2.11, C224 2.12"}, "bader_charges_e": {"Ru222": 0.92}, "gap_eV": {"r²SCAN+rVV10": 2.46, "HSE06-D3(BJ)": 3.47}, "band_edges_from_the_vacuum_eV": {"r²SCAN+rVV10": {"highest_filled": -4.51, "lowest_empty": -2.05}, "HSE06-D3(BJ)": {"highest_filled": -5.28, "lowest_empty": -1.81}}, "dipole_e_Å": -0.35}, "the free molecule": {"bonded_neighbours_Å": {"H241": "H242 0.74", "H242": "H241 0.74"}, "bader_charges_e": {"H241": 0.0, "H242": 0.0}, "homo_lumo_gap_eV": {"r²SCAN+rVV10": 10.91, "HSE06-D3(BJ)": 11.49}}, "the bound molecule": {"bonded_neighbours_Å": {"Ru222": "H242 1.70, H241 1.77, C224 2.12, C227 2.13, C229 2.13, C223 2.15, C226 2.16, O199 2.18, O210 2.20", "H241": "H242 0.87, Ru222 1.77", "H242": "H241 0.87, Ru222 1.70"}, "bader_charges_e": {"Ru222": 0.93, "H241": -0.05, "H242": 0.02, "sum over the atoms from the gas": -0.02}, "gap_eV": {"r²SCAN+rVV10": 2.81, "HSE06-D3(BJ)": 3.84}, "dipole_e_Å": -0.28}}, "vibrations": {"method": "r²SCAN+rVV10, harmonic, with imaginary wavenumbers written as negative", "moving_atoms": "H2", "zero_point_energy_less_the_reactants_eV": 0.17, "wavenumbers_per_cm": [2783, 1781, 997, 616, 505, 450]}, "positions_Å": "Ru222 2.98 0.02 18.51; H241 1.27 0.45 18.42; H242 1.52 0.45 19.26"}, "reactions": [{"sort": "transfer of its hydrogen to the fragment's dmpd", "equation": "Ru(dmpd)* + H₂ → RuH* + Hdmpd", "reacting_bonds": {"where_the_path's_search_began": "at the grafted Ru, with the molecule's hydrogen going straight to the dmpd", "bonds_to_form": ["H242–C223", "Ru222–H241"], "bonds_to_break": ["H241–H242"], "bonds_free_to_break_or_stay": ["Ru222–C223", "Ru222–C224", "Ru222–C226", "Ru222–C227", "Ru222–C229"]}, "outcome": "Two saddles were found on the path. The product has a lower form, which DFT reached by first holding it as a triplet, and the way to it wasn't calculated.", "doubts": ["Some of these results are doubtful; see the notes after them."], "reference": "Its energies count from another form of the surface, 0.04 eV below the prepared one in r²SCAN+rVV10.", "values": [{"quantity": "barrier, from the bound molecule to the highest later saddle", "eV": {"r²SCAN+rVV10": 0.11, "HSE06-D3(BJ)": 0.16, "optB88-vdW": 0.11, "rev-vdW-DF2": 0.11, "ωB97M-V": 0.22}, "agreement": "The slab's 5 methods with dispersion span 0.11 eV, or 100% of r²SCAN+rVV10's value."}, {"quantity": "energy of the highest later saddle, from the reactants apart", "eV": {"r²SCAN+rVV10": -0.22, "HSE06-D3(BJ)": -0.17, "optB88-vdW": -0.11, "rev-vdW-DF2": -0.12, "ωB97M-V": -0.15}, "agreement": "The slab's 5 methods with dispersion agree on the sign, and span 0.11 eV, or 50% of r²SCAN+rVV10's value."}, {"quantity": "energy of an earlier saddle, which the molecule crosses as it binds, from the reactants apart", "eV": {"r²SCAN+rVV10": 0.03, "HSE06-D3(BJ)": 0.01, "optB88-vdW": 0.04, "rev-vdW-DF2": 0.07, "ωB97M-V": 0.01}, "agreement": "The slab's 5 methods with dispersion agree on the sign, and span 0.06 eV."}, {"quantity": "largest rise to a saddle on the path itself, between the two states that give it in r²SCAN+rVV10", "definition": "The energy of saddle 2 less that of intermediate 2. It's the path's largest rise from a minimum to a later saddle.", "eV": {"r²SCAN+rVV10": 0.2, "HSE06-D3(BJ)": 0.11, "optB88-vdW": 0.22, "rev-vdW-DF2": 0.19, "ωB97M-V": 0.12}, "agreement": "The slab's 5 methods with dispersion span 0.11 eV, or 55% of r²SCAN+rVV10's value."}, {"quantity": "reaction energy with all the products on the surface, from the reactants apart", "eV": {"r²SCAN+rVV10": -0.34, "HSE06-D3(BJ)": -0.34, "optB88-vdW": -0.23, "rev-vdW-DF2": -0.24, "ωB97M-V": -0.32}, "agreement": "The slab's 5 methods with dispersion agree on the sign, and span 0.11 eV, or 32% of r²SCAN+rVV10's value."}, {"quantity": "reaction energy with the by-product in the gas, from the reactants apart", "eV": {"r²SCAN+rVV10": 3.46, "HSE06-D3(BJ)": 3.17, "optB88-vdW": 3.47, "rev-vdW-DF2": 3.52, "ωB97M-V": 2.92}, "agreement": "The slab's 5 methods with dispersion agree on the sign, and span 0.60 eV, or 17% of r²SCAN+rVV10's value."}, {"quantity": "the same, with the product in its settled form", "eV": {"r²SCAN+rVV10": 3.21, "HSE06-D3(BJ)": 2.95, "optB88-vdW": 3.4, "rev-vdW-DF2": 3.46, "ωB97M-V": 2.85}, "agreement": "The slab's 5 methods with dispersion agree on the sign, and span 0.61 eV, or 19% of r²SCAN+rVV10's value."}, {"quantity": "desorption energy of the by-product, which includes the surface's relaxation afterwards, with no barrier searched for", "eV": {"r²SCAN+rVV10": 3.8, "HSE06-D3(BJ)": 3.51, "optB88-vdW": 3.7, "rev-vdW-DF2": 3.76, "ωB97M-V": 3.25}, "agreement": "The slab's 5 methods with dispersion agree on the sign, and span 0.55 eV, or 14% of r²SCAN+rVV10's value."}], "notes": ["Where two minima follow each other on the path, the saddle between them wasn't located. They can differ in conformation or in bonding."], "states": [{"state": "the path's start", "is": "a minimum", "energy_eV": -0.07, "lengths_Å": {"H242–C223": 2.75, "Ru222–H241": 3.76, "H241–H242": 0.75, "Ru222–C223": 2.12, "Ru222–C224": 2.11, "Ru222–C226": 2.11, "Ru222–C227": 2.1, "Ru222–C229": 2.1}, "bonded_neighbours_Å": {"Ru222": "O199 2.06, O210 2.13, C227 2.10, C229 2.10, C226 2.11, C224 2.11, C223 2.12", "C223": "H231 1.08, H230 1.09, C224 1.42, Ru222 2.12", "C224": "C223 1.42, C226 1.43, C225 1.51, Ru222 2.11", "C226": "H235 1.09, C224 1.43, C227 1.43, Ru222 2.11", "C227": "C229 1.42, C226 1.43, C228 1.50, Ru222 2.10", "C229": "H239 1.08, H240 1.09, C227 1.42, Ru222 2.10", "H241": "H242 0.75", "H242": "H241 0.75"}, "bader_charges_e": {"Ru222": 0.92, "C223": -0.1, "C224": -0.08, "C226": -0.12, "C227": -0.07, "C229": -0.09, "H241": -0.03, "H242": 0.02, "sum over the atoms from the gas": -0.01}, "gap_eV": {"r²SCAN+rVV10": 2.46, "HSE06-D3(BJ)": 3.47}, "dipole_e_Å": -0.39}, {"state": "saddle 1", "is": "a saddle", "energy_eV": 0.03, "lengths_Å": {"H242–C223": 2.64, "Ru222–H241": 2.73, "H241–H242": 0.76, "Ru222–C223": 2.14, "Ru222–C224": 2.09, "Ru222–C226": 2.09, "Ru222–C227": 2.1, "Ru222–C229": 2.12}, "angles_deg": {"H241–H242–C223": 139, "Ru222–C223–H242": 54, "H242–H241–Ru222": 41, "C223–Ru222–H241": 83, "C224–Ru222–H241": 120, "C226–Ru222–H241": 152, "C227–Ru222–H241": 131, "C229–Ru222–H241": 92}, "imaginary_wavenumber_per_cm": 145, "bonded_neighbours_Å": {"Ru222": "C226 2.09, C224 2.09, C227 2.10, C229 2.12, C223 2.14, O199 2.10, O210 2.15", "C223": "H231 1.08, H230 1.09, C224 1.42, Ru222 2.14", "C224": "C223 1.42, C226 1.44, C225 1.51, Ru222 2.09", "C226": "H235 1.09, C227 1.44, C224 1.44, Ru222 2.09", "C227": "C229 1.42, C226 1.44, C228 1.50, Ru222 2.10", "C229": "H239 1.08, H240 1.09, C227 1.42, Ru222 2.12", "H241": "H242 0.76", "H242": "H241 0.76"}, "bader_charges_e": {"Ru222": 0.94, "C223": -0.1, "C224": -0.07, "C226": -0.11, "C227": -0.06, "C229": -0.1, "H241": -0.02, "H242": 0.0}, "gap_eV": {"r²SCAN+rVV10": 2.44, "HSE06-D3(BJ)": 3.48}, "dipole_e_Å": -0.38}, {"state": "intermediate 1", "is": "a minimum", "energy_eV": -0.33, "lengths_Å": {"H242–C223": 2.5, "Ru222–H241": 1.77, "H241–H242": 0.87, "Ru222–C223": 2.15, "Ru222–C224": 2.12, "Ru222–C226": 2.16, "Ru222–C227": 2.13, "Ru222–C229": 2.13}, "bonded_neighbours_Å": {"Ru222": "H242 1.70, H241 1.77, C224 2.12, C227 2.13, C229 2.13, C223 2.15, C226 2.16, O199 2.18, O210 2.20", "C223": "H231 1.08, H230 1.09, C224 1.42, Ru222 2.15", "C224": "C223 1.42, C226 1.43, C225 1.50, Ru222 2.12", "C226": "H235 1.09, C227 1.43, C224 1.43, Ru222 2.16", "C227": "C229 1.43, C226 1.43, C228 1.50, Ru222 2.13", "C229": "H239 1.08, H240 1.09, C227 1.43, Ru222 2.13", "H241": "H242 0.87, Ru222 1.77", "H242": "H241 0.87, Ru222 1.70"}, "bader_charges_e": {"Ru222": 0.93, "C223": -0.11, "C224": -0.06, "C226": -0.12, "C227": -0.05, "C229": -0.12, "H241": -0.05, "H242": 0.02}, "gap_eV": {"r²SCAN+rVV10": 2.81, "HSE06-D3(BJ)": 3.84}, "dipole_e_Å": -0.28, "other_bonds_since_the_reactants": "Ru222–H242 formed"}, {"state": "intermediate 2", "is": "a minimum", "energy_eV": -0.42, "lengths_Å": {"H242–C223": 2.18, "Ru222–H241": 1.6, "H241–H242": 1.58, "Ru222–C223": 2.11, "Ru222–C224": 2.31, "Ru222–C226": 2.3, "Ru222–C227": 2.13, "Ru222–C229": 2.14}, "bonded_neighbours_Å": {"Ru222": "H242 1.57, H241 1.60, C223 2.11, C227 2.13, C229 2.14, C226 2.30, C224 2.31, O199 2.14, O210 2.16", "C223": "H231 1.08, H230 1.09, C224 1.45, Ru222 2.11", "C224": "C226 1.39, C223 1.45, C225 1.50, Ru222 2.31", "C226": "H235 1.09, C224 1.39, C227 1.45, Ru222 2.30", "C227": "C229 1.42, C226 1.45, C228 1.50, Ru222 2.13", "C229": "H239 1.08, H240 1.09, C227 1.42, Ru222 2.14", "H241": "Ru222 1.60", "H242": "Ru222 1.57"}, "bader_charges_e": {"Ru222": 0.97, "C223": -0.1, "C224": -0.06, "C226": -0.08, "C227": -0.08, "C229": -0.07, "H241": -0.18, "H242": -0.05}, "gap_eV": {"r²SCAN+rVV10": 3.09, "HSE06-D3(BJ)": 4.2}, "dipole_e_Å": -0.27, "other_bonds_since_the_reactants": "Ru222–H242 formed"}, {"state": "saddle 2", "is": "a saddle", "energy_eV": -0.22, "lengths_Å": {"H242–C223": 1.49, "Ru222–H241": 1.61, "H241–H242": 1.95, "Ru222–C223": 2.16, "Ru222–C224": 2.24, "Ru222–C226": 2.27, "Ru222–C227": 2.14, "Ru222–C229": 2.14}, "angles_deg": {"H241–H242–C223": 141, "Ru222–C223–H242": 48, "H242–H241–Ru222": 53, "C223–Ru222–H241": 118, "C224–Ru222–H241": 157, "C226–Ru222–H241": 158, "C227–Ru222–H241": 120, "C229–Ru222–H241": 90}, "imaginary_wavenumber_per_cm": 593, "bonded_neighbours_Å": {"Ru222": "H242 1.61, H241 1.61, O199 2.11, O210 2.16, C227 2.14, C229 2.14, C223 2.16, C224 2.24, C226 2.27", "C223": "H231 1.09, H230 1.09, C224 1.47, Ru222 2.16", "C224": "C226 1.40, C223 1.47, C225 1.50, Ru222 2.24", "C226": "H235 1.09, C224 1.40, C227 1.45, Ru222 2.27", "C227": "C229 1.42, C226 1.45, C228 1.50, Ru222 2.14", "C229": "H239 1.08, H240 1.08, C227 1.42, Ru222 2.14", "H241": "Ru222 1.61", "H242": "Ru222 1.61"}, "bader_charges_e": {"Ru222": 0.96, "C223": -0.08, "C224": -0.06, "C226": -0.08, "C227": -0.07, "C229": -0.09, "H241": -0.23, "H242": 0.0}, "gap_eV": {"r²SCAN+rVV10": 3.07, "HSE06-D3(BJ)": 3.98}, "dipole_e_Å": -0.15}, {"state": "the path's end", "is": "a minimum", "energy_eV": -0.34, "lengths_Å": {"H242–C223": 1.21, "Ru222–H241": 1.62, "H241–H242": 2.06, "Ru222–C223": 2.28, "Ru222–C224": 2.13, "Ru222–C226": 2.25, "Ru222–C227": 2.15, "Ru222–C229": 2.13}, "bonded_neighbours_Å": {"Ru222": "H241 1.62, H242 1.76, O199 2.07, O210 2.20, C229 2.13, C224 2.13, C227 2.15, C226 2.25, C223 2.28", "C223": "H230 1.09, H231 1.09, H242 1.21, C224 1.48, Ru222 2.28", "C224": "C226 1.41, C223 1.48, C225 1.50, Ru222 2.13", "C226": "H235 1.09, C224 1.41, C227 1.43, Ru222 2.25", "C227": "C229 1.43, C226 1.43, C228 1.50, Ru222 2.15", "C229": "H239 1.08, H240 1.09, C227 1.43, Ru222 2.13", "H241": "Ru222 1.62", "H242": "C223 1.21, Ru222 1.76"}, "bader_charges_e": {"Ru222": 0.96, "C223": -0.05, "C224": -0.08, "C226": -0.09, "C227": -0.06, "C229": -0.12, "H241": -0.27, "H242": 0.01}, "gap_eV": {"r²SCAN+rVV10": 2.67, "HSE06-D3(BJ)": 3.66}, "dipole_e_Å": -0.08, "other_bonds_since_the_reactants": "Ru222–H242 formed"}, {"state": "the surface after the step", "is": "a minimum", "lengths_Å": {"Ru222–H241": 1.57}, "bonded_neighbours_Å": {"Ru222": "H241 1.57, O199 2.01, O210 2.09", "H241": "Ru222 1.57"}, "bader_charges_e": {"Ru222": 0.69, "H241": -0.21}, "gap_eV": {"r²SCAN+rVV10": 1.86, "HSE06-D3(BJ)": 3.05}, "band_edges_from_the_vacuum_eV": {"r²SCAN+rVV10": {"highest_filled": -4.5, "lowest_empty": -2.64}, "HSE06-D3(BJ)": {"highest_filled": -5.24, "lowest_empty": -2.19}}, "dipole_e_Å": -0.4}, {"state": "the leaving gas", "is": "a molecule of C₇H₁₂", "lengths_Å": {"H242–C223": 1.09}, "bonded_neighbours_Å": {"C223": "H242 1.09, H231 1.09, H230 1.10, C224 1.50", "C224": "C226 1.34, C223 1.50, C225 1.50", "C226": "H235 1.09, C224 1.34, C227 1.46", "C227": "C229 1.34, C226 1.46, C228 1.50", "C229": "H239 1.08, H240 1.08, C227 1.34", "H242": "C223 1.09"}, "bader_charges_e": {"C223": 0.03, "C224": -0.01, "C226": -0.04, "C227": -0.01, "C229": -0.05, "H242": 0.02}, "homo_lumo_gap_eV": {"r²SCAN+rVV10": 4.31, "HSE06-D3(BJ)": 5.12}}, {"state": "the settled product", "bonded_neighbours_Å": {"Ru222": "H241 1.61, O199 1.95, O210 2.19", "H241": "Ru222 1.61"}, "bader_charges_e": {"Ru222": 0.77, "H241": -0.28}, "moments_muB": {"cell": 2.0, "Ru222": 1.86}, "gap_eV": {"r²SCAN+rVV10": 1.47, "HSE06-D3(BJ)": 2.75}, "dipole_e_Å": -0.43}], "positions_Å": {"saddle 2": "Ru222 2.99 0.26 18.43; C223 3.83 -0.81 20.10; C224 4.93 -0.59 19.16; C225 5.70 -1.76 18.65; C226 5.20 0.70 18.68; C227 4.35 1.85 18.83; C228 4.58 2.99 17.87; C229 3.28 1.93 19.75; H230 3.59 -1.86 20.25; H231 3.89 -0.29 21.06; H232 5.05 -2.52 18.21; H233 6.26 -2.24 19.46; H234 6.42 -1.46 17.89; H235 5.96 0.76 17.90; H236 3.65 3.54 17.71; H237 4.95 2.64 16.90; H238 5.31 3.68 18.30; H239 3.36 1.57 20.76; H240 2.64 2.80 19.64; H241 1.40 0.56 18.42; H242 2.44 -0.32 19.82", "the surface after the step": "O199 3.01 0.86 16.45; O210 2.14 -1.48 17.30; Ru222 2.75 0.23 18.34; H241 1.31 0.63 18.82"}, "notes_on_the_results": {"doubts": ["The bound molecule, or a like form of it, lies on its path, past a saddle at +0.03 eV in r²SCAN+rVV10. That saddle counts in the rate from the gas and in desorption, though another way in might be lower. The top that is given is the highest after it, and its vibrations are estimated.", "H241–H242 parted between intermediate 1 and intermediate 2, where no saddle was located, so the saddles given are those of other parts of the step."]}}, {"sort": "scission of its H–H bond across the fragment's bond to the face", "equation": "Ru(dmpd)* + H₂ → RuH(dmpd)* + H*, with that H on an atom that held the fragment", "reacting_bonds": {"where_the_path's_search_began": "with its hydrogen going to an O atom bonded to two Al and one Ru", "bonds_to_form": ["H242–O199", "Ru222–H241"], "bonds_to_break": ["H241–H242"], "bonds_free_to_break_or_stay": ["Ru222–O199"]}, "outcome": "One saddle was found on the path. The product has a lower form, which DFT relaxed from another start, and the way to it wasn't calculated. The reaction energy is that form's.", "reference": "Its energies count from another form of the surface, 0.04 eV below the prepared one in r²SCAN+rVV10.", "values": [{"quantity": "barrier, from the bound molecule to the highest saddle", "eV": {"r²SCAN+rVV10": 0.79, "HSE06-D3(BJ)": 0.82, "optB88-vdW": 0.86, "rev-vdW-DF2": 0.78, "ωB97M-V": 0.89}, "agreement": "The slab's 5 methods with dispersion span 0.11 eV, or 14% of r²SCAN+rVV10's value."}, {"quantity": "energy of the highest saddle, from the reactants apart", "eV": {"r²SCAN+rVV10": 0.46, "HSE06-D3(BJ)": 0.49, "optB88-vdW": 0.64, "rev-vdW-DF2": 0.55, "ωB97M-V": 0.53}, "agreement": "The slab's 5 methods with dispersion agree on the sign, and span 0.18 eV, or 39% of r²SCAN+rVV10's value."}, {"quantity": "reaction energy with all the products on the surface, from the reactants apart", "eV": {"r²SCAN+rVV10": 0.16, "HSE06-D3(BJ)": 0.11, "optB88-vdW": 0.26, "rev-vdW-DF2": 0.25, "ωB97M-V": 0.11}, "agreement": "The slab's 5 methods with dispersion agree on the sign, and span 0.15 eV, or 94% of r²SCAN+rVV10's value."}], "states": [{"state": "the saddle", "is": "a saddle", "energy_eV": 0.46, "lengths_Å": {"H242–O199": 1.21, "Ru222–H241": 1.75, "H241–H242": 1.07, "Ru222–O199": 2.36}, "angles_deg": {"H241–H242–O199": 159, "Ru222–O199–H242": 53, "H242–H241–Ru222": 80, "O199–Ru222–H241": 64}, "imaginary_wavenumber_per_cm": 907, "bonded_neighbours_Å": {"O199": "H242 1.21, Al168 1.81, Al149 1.90, Ru222 2.36", "Ru222": "H241 1.75, H242 1.89, C227 2.11, C226 2.12, C224 2.13, C229 2.13, C223 2.21, O210 2.20, O199 2.36", "H241": "Ru222 1.75", "H242": "O199 1.21, Ru222 1.89"}, "bader_charges_e": {"O199": -1.5, "Ru222": 0.82, "H241": -0.34, "H242": 0.43, "sum over the atoms from the gas": 0.09}, "gap_eV": {"r²SCAN+rVV10": 2.6, "HSE06-D3(BJ)": 3.6}, "dipole_e_Å": -0.41}, {"state": "the settled product", "bonded_neighbours_Å": {"O199": "H242 0.98, Al168 1.84, Al149 1.90", "Ru222": "H241 1.67, C223 2.05, C227 2.09, C229 2.12, C224 2.19, C226 2.21, O210 2.18", "H241": "Ru222 1.67", "H242": "O199 0.98"}, "bader_charges_e": {"O199": -1.51, "Ru222": 0.73, "H241": -0.38, "H242": 0.6}, "gap_eV": {"r²SCAN+rVV10": 2.25, "HSE06-D3(BJ)": 3.25}, "dipole_e_Å": -0.54}]}], "rates": {"about": "Rates are by transition-state theory, from each named method's energies on r²SCAN+rVV10's structures, with a value for each temperature. The spread is the range of the methods' logarithms. rev-vdW-DF2 and optB88-vdW are close kin, so their agreement shows little. Gases are ideal, with their translation, rigid rotation, symmetry number and spin. Calculated vibrations are r²SCAN+rVV10's harmonic ones, of the whole molecule and of the surface's light atoms that it engages. A small imaginary one counts as real, and any under 50 cm⁻¹ is raised to that. Estimated vibrations come from a rule of ours, which turns a gas's rigid motions into soft vibrations and is fitted to calculated ones, so their prefactors are only typical ones. On 919 calculated states, most of them outside that fit, it misses the free energy's thermal part by 12% on average (about 13-fold in a rate at 280 °C), and by far more with bulky ligands, so it's shifted to match a like calculated state where there is one. Where H₂ meets a precursor's fragment, the estimate for a top or an added product is instead the median of the like calculated ones, which misses those by 7% on average. Every site is taken to cover 0.2 nm², to match the calculated one, to ignore its neighbours and to trap each molecule that strikes it while it's empty. Desorption follows from that by detailed balance. Where an earlier saddle lies between the gas and the bound molecule, desorption has to cross that too. “At once” marks a constant over kT/h, about 10¹³ s⁻¹, where this theory fails and no spread is given. A reaction's rate is how fast an unreacted site is converted for good, if that were its only reaction. A product can fall back until its by-product leaves, or until a further step uses it up, which is assumed to take a second. Only the time that a site spends unreacted is counted, so a rate can exceed that step's. The rate includes the wait for a molecule, so it can't exceed the collisions, and methods that all reach that limit may still differ on the barrier. Tunnelling, other conformers and a weakly bound molecule's free gliding are left out, so the spread isn't the whole error. These are single steps on an ideal face, and not rates of growth.", "celsius": [150, 250, 350, 450], "gas_pressure_Pa": 10, "log10_collisions_with_a_site_per_second": [5.3, 5.2, 5.2, 5.1], "the_whole_molecule": {"vibrations": "calculated", "entropy_of_adsorption_J_per_mol_K_at_250_C_and_1_bar": -126, "desorption": {"log10_prefactor_per_second_at_250_C": 14.0, "arrhenius_activation_energy_eV_at_250_C": {"r²SCAN+rVV10": 0.34, "rev-vdW-DF2": 0.28, "optB88-vdW": 0.24, "HSE06-D3(BJ)": 0.33, "ωB97M-V": 0.36}, "log10_rate_constant_per_second": {"r²SCAN+rVV10": [10.0, 10.7, 11.2, 11.6], "rev-vdW-DF2": [10.7, 11.3, 11.7, 12.0], "optB88-vdW": [11.1, 11.6, 12.0, 12.3], "HSE06-D3(BJ)": [10.1, 10.8, 11.3, 11.7], "ωB97M-V": [9.7, 10.5, 11.1, 11.5], "spread": [1.4, 1.1, 0.9, 0.8]}}, "log10_share_of_sites_taken_if_it_did_not_react": {"r²SCAN+rVV10": [-7.6, -8.2, -8.6, -8.8], "rev-vdW-DF2": [-8.8, -9.1, -9.4, -9.5], "optB88-vdW": [-8.9, -9.2, -9.4, -9.6], "HSE06-D3(BJ)": [-7.6, -8.2, -8.6, -8.8], "ωB97M-V": [-7.2, -7.8, -8.3, -8.6], "spread": [1.7, 1.4, 1.1, 1.0]}}, "reactions": [{"equation": "Ru(dmpd)* + H₂ → RuH* + Hdmpd", "note": "By r²SCAN+rVV10 at 150 °C its product mostly falls back, so its rate rests on the assumed further step, and would be higher if that is quicker.", "vibrations": "calculated and estimated", "over_its_transition_state_from_the_bound_molecule": {"log10_prefactor_per_second_at_250_C": 13.1, "arrhenius_activation_energy_eV_at_250_C": {"r²SCAN+rVV10": 0.07, "rev-vdW-DF2": 0.07, "optB88-vdW": 0.08, "HSE06-D3(BJ)": 0.12, "ωB97M-V": 0.18}, "log10_rate_constant_per_second": {"r²SCAN+rVV10": [12.3, 12.5, 12.6, 12.7], "rev-vdW-DF2": [12.3, 12.5, 12.6, 12.7], "optB88-vdW": [12.2, 12.4, 12.5, 12.6], "HSE06-D3(BJ)": [11.7, 11.9, 12.1, 12.3], "ωB97M-V": [11.0, 11.4, 11.7, 11.9], "spread": [1.3, 1.1, 0.9, 0.8]}}, "log10_reverse_rate_constant_per_second": {"r²SCAN+rVV10": ["at once", "at once", "at once", "at once"], "rev-vdW-DF2": ["at once", "at once", "at once", "at once"], "optB88-vdW": ["at once", "at once", "at once", "at once"], "HSE06-D3(BJ)": [12.6, 12.8, 13.0, 13.1], "ωB97M-V": [12.5, 12.7, 12.9, 13.0]}, "desorption_of_its_by_product": {"log10_prefactor_per_second_at_250_C": 20.3, "arrhenius_activation_energy_eV_at_250_C": {"r²SCAN+rVV10": 3.73, "rev-vdW-DF2": 3.69, "optB88-vdW": 3.63, "HSE06-D3(BJ)": 3.44, "ωB97M-V": 3.18}, "log10_rate_constant_per_second": {"r²SCAN+rVV10": [-24.2, -15.7, -9.9, -5.8], "rev-vdW-DF2": [-23.7, -15.3, -9.6, -5.5], "optB88-vdW": [-23.0, -14.7, -9.1, -5.1], "HSE06-D3(BJ)": [-20.7, -12.8, -7.5, -3.7], "ωB97M-V": [-17.6, -10.3, -5.4, -1.9], "spread": [6.6, 5.4, 4.5, 3.9]}}, "log10_rate_of_first_reaching_its_product_per_site_per_second": {"r²SCAN+rVV10": [2.3, 2.5, 2.6, 2.7], "rev-vdW-DF2": [1.8, 2.1, 2.2, 2.3], "optB88-vdW": [2.2, 2.3, 2.4, 2.4], "HSE06-D3(BJ)": [2.5, 2.6, 2.7, 2.8], "ωB97M-V": [2.5, 2.6, 2.7, 2.8], "spread": [0.7, 0.5, 0.5, 0.5]}, "log10_rate_per_site_per_second_if_it_were_the_only_reaction": {"r²SCAN+rVV10": [-8.5, -9.0, -9.4, -9.7], "rev-vdW-DF2": [-9.7, -10.0, -10.2, -10.4], "optB88-vdW": [-9.8, -10.1, -10.3, -10.4], "HSE06-D3(BJ)": [-8.5, -9.0, -9.4, -9.6], "ωB97M-V": [-8.7, -9.2, -9.5, -9.8], "spread": [1.3, 1.1, 0.9, 0.8]}}, {"equation": "Ru(dmpd)* + H₂ → RuH(dmpd)* + H*, with that H on an atom that held the fragment", "note": "By r²SCAN+rVV10 at 150 °C its product mostly falls back, so its rate rests on the assumed further step, and would be higher if that is quicker.", "vibrations": "calculated", "over_its_transition_state_from_the_bound_molecule": {"log10_prefactor_per_second_at_250_C": 13.0, "log10_rate_constant_per_second": {"r²SCAN+rVV10": [4.3, 6.0, 7.1, 7.9], "rev-vdW-DF2": [4.4, 6.1, 7.2, 8.0], "optB88-vdW": [3.4, 5.3, 6.5, 7.4], "HSE06-D3(BJ)": [3.9, 5.6, 6.8, 7.7], "ωB97M-V": [3.1, 5.0, 6.3, 7.2], "spread": [1.3, 1.1, 0.9, 0.8]}}, "log10_rate_per_site_per_second_if_it_were_the_only_reaction": {"r²SCAN+rVV10": [-13.8, -13.1, -12.7, -12.4], "rev-vdW-DF2": [-14.8, -14.0, -13.4, -13.0], "optB88-vdW": [-15.0, -14.1, -13.5, -13.1], "HSE06-D3(BJ)": [-13.2, -12.7, -12.3, -12.0], "ωB97M-V": [-13.2, -12.7, -12.3, -12.0], "spread": [1.8, 1.4, 1.2, 1.1]}}]}, "run_times": ["r²SCAN+rVV10 relaxation, with the learned potential PET-MAD choosing the steps, 23 runs (223 to 242 atoms): 166 to 4,272 s each on 16 vCPUs (AMD EPYC, Intel Xeon).", "r²SCAN+rVV10 single point, with a search for lower electronic states, 40 runs (223 to 242 atoms): 246 to 4,563 s each on 16 vCPUs (AMD EPYC, Intel Xeon).", "r²SCAN+rVV10 relaxation of a molecule in the DFT code, with the learned potential PET-MAD choosing the steps, 3 runs (2 to 19 atoms): 13 to 52 s each on 8 vCPUs (AMD EPYC, Intel Xeon).", "r²SCAN+rVV10 single point of a molecule in the DFT code, with a search for lower electronic states, 3 runs (2 to 19 atoms): 18 to 68 s each on 8 vCPUs (AMD EPYC, Intel Xeon).", "search for the step's paths with the learned potential PET-MAD and D3(BJ) (242 atoms): 8,718 s on 32 vCPUs (Intel Xeon).", "first guesses at the step's saddles with the learned potential PET-MAD and D3(BJ), 2 runs (242 atoms): 850 to 869 s each on 16 vCPUs (AMD EPYC).", "searches for saddles and their ends with a learned potential, and not DFT, 6 runs (242 atoms): 13 to 368 s each on one shared H100.", "turning groups about their bonds, with no energies, 2 runs: 3 to 5 s each on 4 vCPUs (AMD EPYC).", "checks of the proposed structures with the learned potential PET-MAD and D3(BJ), 2 runs (242 atoms): 1,114 to 1,234 s each on 8 vCPUs (AMD EPYC).", "search for the step's paths with the learned potential PET-MAD and D3(BJ) (242 atoms): 7,280 s on 16 vCPUs (AMD EPYC).", "r²SCAN+rVV10 search for saddles and their ends in the DFT code, with the learned potential PET-MAD choosing the steps, 3 runs (242 atoms): 951 to 1,734 s each on 32 vCPUs (AMD EPYC, Intel Xeon).", "anneals by molecular dynamics, and relaxations with a learned potential, and not DFT, 4 runs (223 to 242 atoms): 19 to 71 s each on one shared H100.", "rev-vdW-DF2 single point of a molecule in the DFT code, with a search for lower electronic states, 3 runs (2 to 19 atoms): 10 to 27 s each on 8 vCPUs (AMD EPYC).", "optB88-vdW single point of a molecule in the DFT code, with a search for lower electronic states, 3 runs (2 to 19 atoms): 10 to 28 s each on 8 vCPUs (AMD EPYC).", "HSE06-D3(BJ) single point of a molecule in the DFT code, with a search for lower electronic states, 2 runs (2 to 19 atoms): 9 to 36 s each on 8 vCPUs (AMD EPYC).", "ωB97M-V single point of a molecule in the DFT code, with a search for lower electronic states, 2 runs (2 to 19 atoms): 25 to 91 s each on 8 vCPUs (AMD EPYC).", "rev-vdW-DF2 single point, with a search for lower electronic states, 6 runs (223 to 242 atoms): 154 to 672 s each on 16 vCPUs (AMD EPYC, Intel Xeon).", "optB88-vdW single point, with a search for lower electronic states, 6 runs (223 to 242 atoms): 96 to 280 s each on 16 vCPUs (AMD EPYC, Intel Xeon).", "HSE06-D3(BJ) single point, with a search for lower electronic states, 5 runs (240 to 242 atoms): 696 to 1,660 s each on 16 vCPUs (AMD EPYC, Intel Xeon).", "a run of the DFT code that needed more memory, 11 runs (223 to 242 atoms): 453 to 5,636 s each on 16 vCPUs (AMD EPYC, Intel Xeon).", "ωB97M-V single point, with a search for lower electronic states, 6 runs (223 to 242 atoms): 1,665 to 5,829 s each on 32 vCPUs (AMD EPYC, Intel Xeon).", "rev-vdW-DF2 single points on 3 structures in the DFT code, with a search for lower electronic states, 2 runs (242 atoms): 1,185 to 1,301 s each on 16 vCPUs (Intel Xeon).", "optB88-vdW single points on 3 structures in the DFT code, with a search for lower electronic states, 2 runs (242 atoms): 309 to 1,512 s each on 16 vCPUs (AMD EPYC, Intel Xeon).", "HSE06-D3(BJ) single points on 3 structures in the DFT code, with a search for lower electronic states, 2 runs (242 atoms): 1,834 to 4,906 s each on 16 vCPUs (AMD EPYC, Intel Xeon).", "ωB97M-V single points on 3 structures in the DFT code, with a search for lower electronic states, 2 runs (242 atoms): 5,939 to 10,137 s each on 32 vCPUs (AMD EPYC, Intel Xeon).", "r²SCAN+rVV10 search for saddles and their ends in the DFT code, with the learned potential PET-MAD choosing the steps, 6 runs (242 atoms): 727 to 8,863 s each on 16 vCPUs (AMD EPYC, Intel Xeon).", "rev-vdW-DF2 single points on 6 structures in the DFT code, with a search for lower electronic states, 2 runs (242 atoms): 1,011 to 2,319 s each on 16 vCPUs (AMD EPYC, Intel Xeon).", "optB88-vdW single points on 6 structures in the DFT code, with a search for lower electronic states, 2 runs (242 atoms): 2,679 to 2,896 s each on 16 vCPUs (Intel Xeon).", "HSE06-D3(BJ) single points on 6 structures in the DFT code, with a search for lower electronic states, 2 runs (242 atoms): 3,799 to 3,877 s each on 32 vCPUs (AMD EPYC).", "ωB97M-V single points on 6 structures in the DFT code, with a search for lower electronic states, 2 runs (242 atoms): 19,059 to 25,353 s each on 32 vCPUs (AMD EPYC, Intel Xeon).", "HSE06-D3(BJ) single point of a molecule in the DFT code, with a search for lower electronic states (19 atoms): 24 s on 16 vCPUs (AMD EPYC).", "ωB97M-V single point of a molecule in the DFT code, with a search for lower electronic states (19 atoms): 284 s on 16 vCPUs (Intel Xeon).", "r²SCAN+rVV10 force constants by finite differences in the DFT code, 14 runs (223 to 242 atoms): 198 to 3,508 s each on 16 vCPUs (AMD EPYC, Intel Xeon).", "r²SCAN+rVV10 force constants by finite differences in the DFT code, 2 runs (2 to 19 atoms): 25 to 602 s each on 8 vCPUs (AMD EPYC).", "HSE06-D3(BJ) single point, with a search for lower electronic states (223 atoms): 2,982 s on 32 vCPUs (Intel Xeon)."]}